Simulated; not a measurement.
{"formula": "GaOF", "space_group": "P4_12_12", "property": "band gap under pressure", "method": {"name": "r²SCAN, from cells of slightly less and more volume with the shape and atoms relaxed, at 0 K", "program": "dft", "known_error": "In our tests of r²SCAN on nine mostly stiff crystals without moments, the gap's dE/d ln V was on average 1.0 eV from the measured one and its dE/dP 7 meV per GPa, though a soft crystal's error per GPa can be many times that."}, "notes": ["The remaining notes are on the crystal's structure and ground state.", "The gap in r²SCAN is typically 20 to 30% too narrow, by our tests."], "caution": "Some of these results are doubtful; see the notes after them.", "values": {"gap_slope_with_pressure_meV_per_GPa": null, "gap_slope_with_log_volume_eV": null, "least_direct_gap_slope_with_log_volume_eV": null, "hydrostatic_bulk_modulus_GPa": 60.1}, "structure": {"cell": {"a": 4.886, "c": 5.604}, "sites": [["Ga", "4a", 0.0648, 0.0648, 0], ["O", "4a", 0.3328, 0.3328, 0], ["F", "4a", 0.6895, 0.6895, 0]], "relaxed_in": "r²SCAN", "starting_structure": "a calculated one, made by putting other elements into a structure from the Materials Project or the Crystallography Open Database and relaxing it with the learned potential PET-OMat"}, "ground_state": {"method": "r²SCAN", "program": "dft", "energy_above_hull_meV_per_atom": 14, "band_gap_eV": 3.79, "magnetic_order": "none"}, "notes_on_the_results": {"notes": ["With 2% less and more volume (steps of 0.02 in ln V), and the shape and atoms relaxed, the pressure changes by +1.11 and −1.29 GPa, which is a bulk modulus of 60.1 GPa. Each 1% of volume changes a by 0.64% and c by −0.29%.", "The r²SCAN gap changes by −12 meV when squeezed and by −6 meV when stretched. Those make no single slope. The squeezed side alone gives a dE/d ln V of 0.60 eV and the stretched side −0.30, and neither counts as a result.", "The least direct gap changes by −12 meV when squeezed and by −6 meV when stretched. Those make no single slope. The squeezed side alone gives a dE/d ln V of 0.60 eV and the stretched side −0.30, and neither counts as a result."]}, "run_times": {"this_property": ["r²SCAN relaxation in a fixed cell, 7 runs (12 atoms, 288 k-points): from 9 s (2 steps) to 13 s (4 steps) on 16 vCPUs (AMD EPYC), summing to 76 s.", "r²SCAN single point with band energies, 3 runs (12 atoms, 64 k-points, bands at 42 k-points): 10 to 11 s each on 4 vCPUs (AMD EPYC), summing to 32 s.", "Together these used 22 vCPU-minutes."]}}